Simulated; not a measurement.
{"material": "amorphous La₀.₇Al₀.₃O₁.₅ on SiGe", "family": "amorphous insulators on silicon, germanium and other cubic channels", "design": {"channel": "SiGe", "host": "La", "guest": "Al", "share": 0.3, "nitrogen": 0}, "what": "one periodic stack of amorphous La₀.₇Al₀.₃O₁.₅ and SiGe(001), with two interfaces", "formula": "Al14La32Ge44O85Si44", "method": "A stack is periodic, with two abrupt interfaces on SiGe(001), and has no native oxide, interlayer, hydrogen or fixed charge. The insulator has just enough extra anions to take the electrons of the faces' cut bonds. The channel is an unstrained, ordered cell of eight atoms, and not a random alloy. The insulator was melted and quenched between the faces by the learned potential PET-MAD, with every mass set to 25 u, under restraints that keep the channel whole, its back bonds free of anions, the anions apart and the film unpolarised. Then r²SCAN relaxed it for up to about eight steps at one k-point, with the channel's inner planes held, and lined up the two sides by the potentials at their atoms. The insulator's edges are medians over 6 cells of the glass alone, which PET-MAD quenched and r²SCAN relaxed. They are from PBE0 with 1/ε∞ of exact exchange, in one snapshot of PET-MAD's zero-point and 300 K vibrations. The channel's edges are HSE06's at r²SCAN's lattice, with the valence edge raised as spin–orbit coupling raises r²SCAN's. The code is our DFT code, but for the channel's lattice and spin–orbit shift and the glass's ε∞, which are VASP's.", "check_against_measurements": {"summary": "This method failed its check, against internal photoemission from one group on 12 channels and photoemission from seven groups on silicon. Between channels, a change in the insulator's conduction edge over the channel's valence edge was 0.68 eV off (root mean square), where 0.5 was allowed and predicting no change gives 0.70. A change of insulator was 0.69 eV off for electrons, against 0.64, and 0.87 for holes, against 0.92. Without silica, both were about twice as far off as predicting no change. Against internal photoemission, the conduction edges of insulators other than silica lay 0.5 eV too low on silicon, on average, and 0.5 eV too high on germanium. Barriers for holes were 0.7 eV too high on average, and Al₂O₃'s and HfO₂'s on silicon 0.9 to 2.3 eV too high. Nine of the alloy channels weren't compared, SiGe among them. The channel's gap, which the barrier for electrons subtracts, is unchecked, as are the density, the permittivity and the bonds.", "properties": {}}, "caveats": ["The potential feels no long-range field, and it sets where the ions near the interface end up, and so the interface's dipole. Melting eight pairs again in r²SCAN moved their mean barriers by up to 0.7 eV, and the standard errors leave that out.", "A stack has a gap if r²SCAN gives it over 0.3 eV at its one k-point. The others are averaged in, and the mean is unsound if they are the majority.", "By our own rule, a cell is partly crystallised if its cations' strongest Bragg peak is over half a perfect crystal's. Glassy ones have 0.15 to 0.4 of it, and some lie between.", "The hybrid's gaps of these glasses can miss those of real films by about 2 eV either way. Silica's is 9.9 eV against a measured 8.9 (Afanas'ev and Stesmans, 2000)."], "this_stack": {"electron_barrier_ev": 2.549, "hole_barrier_ev": 2.077, "r2scan_gap_at_one_k_point_ev": 1.105}, "mean_of_all_stacks": {"electron_barrier_ev": 2.36, "hole_barrier_ev": 2.265, "percent_with_a_gap": 100.0}, "partly_crystallised": false, "strongest_bragg_peak_of_the_cations": 0.248, "mean_atom_of_the_channel_faces": {"bonds_to_insulator_anions": 2.0, "bonds_to_insulator_cations": 0.0, "bonds_along_the_face": 0.0, "share_with_under_four_bonds": 0.0}, "largest_force_left_ev_angstrom": 0.103, "quench_ps": 14.1, "structure_from_learned_potential": {"lattice_angstrom": [[11.106, 0.0, 0.0], [0.0, 11.106, 0.0], [0.0, 0.0, 31.867]], "sites_fractional": [["Si", 0.0293, 0.0073, 0.4381], ["Ge", 0.2312, 0.2195, 0.4313], ["Si", 0.0083, 0.476, 0.4369], ["Ge", 0.289, 0.7682, 0.4338], ["Si", 0.4995, 0.98, 0.4349], ["Ge", 0.7993, 0.268, 0.4341], ["Si", 0.5322, 0.5126, 0.437], ["Ge", 0.7502, 0.7165, 0.4394], ["Si", 0.1263, 0.3676, 0.3898], ["Ge", 0.388, 0.1166, 0.3916], ["Si", 0.1329, 0.8738, 0.3933], ["Ge", 0.3933, 0.617, 0.3919], ["Si", 0.6353, 0.372, 0.3943], ["Ge", 0.896, 0.1152, 0.3916], ["Si", 0.6348, 0.8669, 0.3947], ["Ge", 0.8949, 0.6155, 0.3938], ["Si", 0.0044, 0.2484, 0.3469], ["Ge", 0.2502, 0.0011, 0.3481], ["Si", 0.0075, 0.7508, 0.3501], ["Ge", 0.2502, 0.5017, 0.3494], ["Si", 0.5077, 0.2512, 0.35], ["Ge", 0.7496, 0.0005, 0.3504], ["Si", 0.5091, 0.7505, 0.3489], ["Ge", 0.7523, 0.5025, 0.3494], ["Si", 0.1223, 0.125, 0.3049], ["Ge", 0.3778, 0.375, 0.3049], ["Si", 0.1223, 0.625, 0.3049], ["Ge", 0.3778, 0.875, 0.3049], ["Si", 0.6223, 0.125, 0.3049], ["Ge", 0.8778, 0.375, 0.3049], ["Si", 0.6223, 0.625, 0.3049], ["Ge", 0.8778, 0.875, 0.3049], ["Si", 0.0027, 0.0, 0.2614], ["Ge", 0.2472, 0.25, 0.2614], ["Si", 0.0027, 0.5, 0.2614], ["Ge", 0.2472, 0.75, 0.2614], ["Si", 0.5027, 0.0, 0.2614], ["Ge", 0.7472, 0.25, 0.2614], ["Si", 0.5027, 0.5, 0.2614], ["Ge", 0.7472, 0.75, 0.2614], ["Si", 0.1223, 0.375, 0.2178], ["Ge", 0.3778, 0.125, 0.2178], ["Si", 0.1223, 0.875, 0.2178], ["Ge", 0.3778, 0.625, 0.2178], ["Si", 0.6223, 0.375, 0.2178], ["Ge", 0.8778, 0.125, 0.2178], ["Si", 0.6223, 0.875, 0.2178], ["Ge", 0.8778, 0.625, 0.2178], ["Si", 0.0027, 0.25, 0.1743], ["Ge", 0.2472, 0.0, 0.1743], ["Si", 0.0027, 0.75, 0.1743], ["Ge", 0.2472, 0.5, 0.1743], ["Si", 0.5027, 0.25, 0.1743], ["Ge", 0.7472, 0.0, 0.1743], ["Si", 0.5027, 0.75, 0.1743], ["Ge", 0.7472, 0.5, 0.1743], ["Si", 0.1223, 0.125, 0.1307], ["Ge", 0.3778, 0.375, 0.1307], ["Si", 0.1223, 0.625, 0.1307], ["Ge", 0.3778, 0.875, 0.1307], ["Si", 0.6223, 0.125, 0.1307], ["Ge", 0.8778, 0.375, 0.1307], ["Si", 0.6223, 0.625, 0.1307], ["Ge", 0.8778, 0.875, 0.1307], ["Si", 0.9985, 0.0054, 0.0864], ["Ge", 0.2445, 0.249, 0.0855], ["Si", 0.9987, 0.5035, 0.0884], ["Ge", 0.2477, 0.7503, 0.0872], ["Si", 0.494, 0.008, 0.0863], ["Ge", 0.7491, 0.2474, 0.0878], ["Si", 0.5057, 0.5013, 0.0863], ["Ge", 0.7427, 0.7516, 0.0854], ["Si", 0.1128, 0.3768, 0.0454], ["Ge", 0.3662, 0.1256, 0.038], ["Si", 0.1139, 0.874, 0.0456], ["Ge", 0.3891, 0.6343, 0.043], ["Si", 0.6228, 0.3675, 0.0448], ["Ge", 0.8804, 0.1347, 0.0407], ["Si", 0.6148, 0.8848, 0.0438], ["Ge", 0.8752, 0.6218, 0.0432], ["Si", 0.9894, 0.2752, 0.9964], ["Ge", 0.2355, 0.9786, 0.9951], ["Si", 0.0159, 0.7322, 0.0029], ["Ge", 0.2363, 0.5154, 0.0073], ["Si", 0.512, 0.2414, 0.9998], ["Ge", 0.7276, 0.0249, 0.0002], ["Si", 0.4771, 0.7904, 0.9981], ["Ge", 0.7628, 0.4757, 0.9999], ["O", 0.9957, 0.2857, 0.7793], ["La", 0.1345, 0.3481, 0.6189], ["La", 0.0896, 0.0224, 0.5751], ["O", 0.2559, 0.7216, 0.4856], ["La", 0.2861, 0.5112, 0.5152], ["Al", 0.7051, 0.499, 0.8709], ["O", 0.4712, 0.7202, 0.7822], ["O", 0.1862, 0.7306, 0.7629], ["O", 0.7163, 0.99, 0.7902], ["Al", 0.9276, 0.3697, 0.9124], ["La", 0.2497, 0.2935, 0.9098], ["O", 0.8548, 0.7088, 0.7802], ["O", 0.1466, 0.4809, 0.7958], ["O", 0.9099, 0.3243, 0.6109], ["O", 0.1643, 0.9603, 0.9459], ["O", 0.7436, 0.476, 0.8182], ["O", 0.1254, 0.2496, 0.5497], ["O", 0.6251, 0.6189, 0.4492], ["O", 0.5337, 0.756, 0.953], ["La", 0.7556, 0.7511, 0.9286], ["Al", 0.8194, 0.6279, 0.7337], ["O", 0.3299, 0.2681, 0.6446], ["La", 0.3893, 0.8596, 0.536], ["Al", 0.6981, 0.8286, 0.6722], ["O", 0.3617, 0.8735, 0.985], ["O", 0.9531, 0.8454, 0.5661], ["O", 0.1201, 0.1173, 0.6357], ["O", 0.7736, 0.8752, 0.6254], ["La", 0.9029, 0.3171, 0.712], ["O", 0.1942, 0.8113, 0.5631], ["La", 0.9538, 0.5392, 0.8169], ["O", 0.3969, 0.3055, 0.5503], ["O", 0.6588, 0.1699, 0.8427], ["O", 0.8893, 0.228, 0.8921], ["Al", 0.3957, 0.3669, 0.754], ["O", 0.61, 0.881, 0.5497], ["La", 0.6092, 0.1011, 0.7212], ["O", 0.9964, 0.0183, 0.8481], ["O", 0.9059, 0.3816, 0.4555], ["O", 0.686, 0.5459, 0.9596], ["La", 0.7637, 0.9962, 0.5179], ["O", 0.1243, 0.1116, 0.4534], ["O", 0.3023, 0.0695, 0.5425], ["La", 0.222, 0.146, 0.7], ["Al", 0.7845, 0.5981, 0.534], ["O", 0.7774, 0.9744, 0.9506], ["O", 0.7697, 0.2093, 0.4851], ["Al", 0.4658, 0.8995, 0.6606], ["O", 0.2741, 0.4819, 0.9547], ["O", 0.4763, 0.4553, 0.4787], ["O", 0.3493, 0.512, 0.7401], ["O", 0.8899, 0.108, 0.5589], ["O", 0.3861, 0.0166, 0.6925], ["O", 0.1269, 0.6357, 0.9938], ["O", 0.7177, 0.4521, 0.5329], ["La", 0.9763, 0.0355, 0.9172], ["La", 0.76, 0.1468, 0.6203], ["O", 0.8509, 0.4963, 0.8916], ["La", 0.5613, 0.1592, 0.905], ["O", 0.3689, 0.7725, 0.6845], ["O", 0.4476, 0.5083, 0.6504], ["O", 0.0819, 0.681, 0.8468], ["O", 0.1017, 0.6431, 0.6517], ["Al", 0.6567, 0.8036, 0.5936], ["La", 0.8542, 0.1642, 0.8192], ["O", 0.5137, 0.3984, 0.7919], ["O", 0.3929, 0.9075, 0.6093], ["O", 0.3666, 0.4681, 0.8653], ["Al", 0.4574, 0.3508, 0.6614], ["La", 0.9087, 0.3228, 0.5399], ["O", 0.9668, 0.7628, 0.9563], ["O", 0.5735, 0.7693, 0.6401], ["O", 0.5648, 0.0501, 0.4727], ["La", 0.2902, 0.0953, 0.8228], ["O", 0.4727, 0.0568, 0.782], ["La", 0.5054, 0.6328, 0.7118], ["O", 0.5779, 0.3058, 0.6282], ["Al", 0.1426, 0.3232, 0.797], ["Al", 0.4792, 0.3738, 0.8454], ["O", 0.0842, 0.5342, 0.4745], ["La", 0.9255, 0.703, 0.6172], ["La", 0.6803, 0.7827, 0.817], ["O", 0.0646, 0.2096, 0.9599], ["O", 0.3164, 0.6835, 0.8985], ["La", 0.3, 0.6345, 0.8193], ["O", 0.3985, 0.8839, 0.4533], ["O", 0.6137, 0.139, 0.9835], ["O", 0.6267, 0.149, 0.5563], ["O", 0.2738, 0.2732, 0.7683], ["O", 0.9343, 0.5849, 0.5517], ["O", 0.6868, 0.5349, 0.7378], ["O", 0.3579, 0.0909, 0.9112], ["La", 0.1475, 0.5618, 0.7186], ["O", 0.7982, 0.7145, 0.6884], ["O", 0.1069, 0.3505, 0.6924], ["La", 0.5593, 0.2562, 0.5014], ["O", 0.5839, 0.0325, 0.6476], ["O", 0.7993, 0.1461, 0.6894], ["O", 0.4781, 0.3005, 0.7134], ["O", 0.7356, 0.2811, 0.7596], ["O", 0.9387, 0.5248, 0.7342], ["O", 0.713, 0.6592, 0.5795], ["La", 0.4456, 0.1256, 0.6025], ["La", 0.3701, 0.8872, 0.9013], ["O", 0.8893, 0.37, 0.9721], ["O", 0.8186, 0.8096, 0.8683], ["La", 0.5574, 0.4937, 0.5851], ["O", 0.1833, 0.0125, 0.7609], ["O", 0.8033, 0.7125, 0.4929], ["O", 0.965, 0.9402, 0.4769], ["O", 0.6293, 0.6379, 0.8776], ["O", 0.4209, 0.2346, 0.8551], ["O", 0.464, 0.3076, 0.958], ["O", 0.0737, 0.4251, 0.9049], ["O", 0.5949, 0.8745, 0.7107], ["La", 0.0402, 0.7414, 0.5128], ["Al", 0.5913, 0.0448, 0.8186], ["O", 0.2083, 0.5118, 0.5784], ["La", 0.1236, 0.625, 0.9154], ["La", 0.3506, 0.88, 0.7508], ["La", 0.4732, 0.5481, 0.9268], ["O", 0.4232, 0.6364, 0.5582], ["O", 0.2883, 0.2785, 0.4786], ["La", 0.0593, 0.858, 0.8055], ["La", 0.2845, 0.6889, 0.6171], ["Al", 0.6688, 0.4152, 0.7748], ["O", 0.5467, 0.952, 0.8611], ["Al", 0.2702, 0.2199, 0.5298], ["O", 0.2659, 0.8807, 0.8348], ["O", 0.1636, 0.2493, 0.8455], ["O", 0.5935, 0.394, 0.8838]]}, "structure_after_r2scan": {"lattice_angstrom": [[11.106, 0.0, 0.0], [0.0, 11.106, 0.0], [0.0, 0.0, 31.867]], "sites_fractional": [["Si", 0.026, 0.008, 0.4369], ["Ge", 0.2307, 0.2178, 0.43], ["Si", 0.0033, 0.474, 0.4362], ["Ge", 0.2829, 0.7677, 0.4329], ["Si", 0.4933, 0.9789, 0.434], ["Ge", 0.7914, 0.2677, 0.4333], ["Si", 0.5264, 0.5129, 0.436], ["Ge", 0.7433, 0.7167, 0.4381], ["Si", 0.1246, 0.3663, 0.3898], ["Ge", 0.3856, 0.116, 0.3903], ["Si", 0.1287, 0.8724, 0.3926], ["Ge", 0.3884, 0.618, 0.3914], ["Si", 0.6308, 0.3719, 0.3938], ["Ge", 0.8917, 0.1174, 0.3913], ["Si", 0.6316, 0.8674, 0.3945], ["Ge", 0.8913, 0.6166, 0.3938], ["Si", 0.003, 0.2479, 0.3464], ["Ge", 0.2475, 0.9988, 0.3475], ["Si", 0.0046, 0.7494, 0.3493], ["Ge", 0.2483, 0.5, 0.3489], ["Si", 0.5057, 0.2506, 0.3491], ["Ge", 0.7482, 0.9995, 0.3498], ["Si", 0.5071, 0.7494, 0.3485], ["Ge", 0.7506, 0.5012, 0.3491], ["Si", 0.1223, 0.125, 0.3049], ["Ge", 0.3778, 0.375, 0.3049], ["Si", 0.1223, 0.625, 0.3049], ["Ge", 0.3778, 0.875, 0.3049], ["Si", 0.6223, 0.125, 0.3049], ["Ge", 0.8778, 0.375, 0.3049], ["Si", 0.6223, 0.625, 0.3049], ["Ge", 0.8778, 0.875, 0.3049], ["Si", 0.0027, 0.0, 0.2614], ["Ge", 0.2472, 0.25, 0.2614], ["Si", 0.0027, 0.5, 0.2614], ["Ge", 0.2472, 0.75, 0.2614], ["Si", 0.5027, 0.0, 0.2614], ["Ge", 0.7472, 0.25, 0.2614], ["Si", 0.5027, 0.5, 0.2614], ["Ge", 0.7472, 0.75, 0.2614], ["Si", 0.1223, 0.375, 0.2178], ["Ge", 0.3778, 0.125, 0.2178], ["Si", 0.1223, 0.875, 0.2178], ["Ge", 0.3778, 0.625, 0.2178], ["Si", 0.6223, 0.375, 0.2178], ["Ge", 0.8778, 0.125, 0.2178], ["Si", 0.6223, 0.875, 0.2178], ["Ge", 0.8778, 0.625, 0.2178], ["Si", 0.0027, 0.25, 0.1743], ["Ge", 0.2472, 0.0, 0.1743], ["Si", 0.0027, 0.75, 0.1743], ["Ge", 0.2472, 0.5, 0.1743], ["Si", 0.5027, 0.25, 0.1743], ["Ge", 0.7472, 0.0, 0.1743], ["Si", 0.5027, 0.75, 0.1743], ["Ge", 0.7472, 0.5, 0.1743], ["Si", 0.1223, 0.125, 0.1307], ["Ge", 0.3778, 0.375, 0.1307], ["Si", 0.1223, 0.625, 0.1307], ["Ge", 0.3778, 0.875, 0.1307], ["Si", 0.6223, 0.125, 0.1307], ["Ge", 0.8778, 0.375, 0.1307], ["Si", 0.6223, 0.625, 0.1307], ["Ge", 0.8778, 0.875, 0.1307], ["Si", 0.9974, 0.0057, 0.0868], ["Ge", 0.2442, 0.2495, 0.086], ["Si", 0.998, 0.5039, 0.0887], ["Ge", 0.2471, 0.7508, 0.0873], ["Si", 0.492, 0.0085, 0.0863], ["Ge", 0.7483, 0.2483, 0.0884], ["Si", 0.5041, 0.5032, 0.0868], ["Ge", 0.7423, 0.7521, 0.0859], ["Si", 0.1132, 0.3774, 0.0457], ["Ge", 0.3644, 0.1273, 0.0378], ["Si", 0.1124, 0.8742, 0.0461], ["Ge", 0.388, 0.6347, 0.0427], ["Si", 0.6222, 0.3699, 0.0459], ["Ge", 0.879, 0.1351, 0.0412], ["Si", 0.614, 0.8842, 0.0442], ["Ge", 0.8736, 0.6225, 0.0438], ["Si", 0.9872, 0.2769, 0.9972], ["Ge", 0.2346, 0.9779, 0.9959], ["Si", 0.0151, 0.7315, 0.0035], ["Ge", 0.2349, 0.5165, 0.0077], ["Si", 0.5129, 0.2437, 0.001], ["Ge", 0.7253, 0.0256, 0.0013], ["Si", 0.4757, 0.7916, 0.9985], ["Ge", 0.7596, 0.4778, 0.0009], ["O", 0.9891, 0.2924, 0.7804], ["La", 0.127, 0.35, 0.6182], ["La", 0.0811, 0.0261, 0.5733], ["O", 0.2472, 0.7221, 0.4842], ["La", 0.2775, 0.5121, 0.5161], ["Al", 0.7016, 0.4972, 0.8708], ["O", 0.466, 0.727, 0.7825], ["O", 0.1786, 0.7358, 0.7633], ["O", 0.7103, 0.9973, 0.7906], ["Al", 0.9223, 0.3721, 0.9138], ["La", 0.2456, 0.2938, 0.9102], ["O", 0.845, 0.7106, 0.7808], ["O", 0.1412, 0.4858, 0.7963], ["O", 0.9033, 0.3305, 0.6092], ["O", 0.1605, 0.9632, 0.9476], ["O", 0.7427, 0.4641, 0.8191], ["O", 0.1174, 0.2564, 0.5472], ["O", 0.6199, 0.6186, 0.4481], ["O", 0.533, 0.7563, 0.9537], ["La", 0.7537, 0.7498, 0.928], ["Al", 0.811, 0.6292, 0.7343], ["O", 0.324, 0.2752, 0.6452], ["La", 0.3824, 0.8634, 0.5353], ["Al", 0.6902, 0.8303, 0.6718], ["O", 0.3616, 0.8761, 0.9856], ["O", 0.943, 0.8516, 0.5646], ["O", 0.1198, 0.1194, 0.6333], ["O", 0.7669, 0.8746, 0.6252], ["La", 0.8958, 0.3206, 0.7127], ["O", 0.1857, 0.8145, 0.562], ["La", 0.9483, 0.5433, 0.8167], ["O", 0.3851, 0.311, 0.5501], ["O", 0.6499, 0.1781, 0.8427], ["O", 0.8809, 0.2308, 0.8941], ["Al", 0.3905, 0.3718, 0.7538], ["O", 0.602, 0.8827, 0.5492], ["La", 0.6046, 0.1058, 0.7209], ["O", 0.9925, 0.0254, 0.8487], ["O", 0.8984, 0.3805, 0.4534], ["O", 0.6831, 0.5459, 0.9603], ["La", 0.756, 0.9981, 0.518], ["O", 0.1244, 0.1097, 0.4517], ["O", 0.2952, 0.0727, 0.5416], ["La", 0.2151, 0.1513, 0.6993], ["Al", 0.776, 0.604, 0.5331], ["O", 0.7727, 0.9742, 0.9518], ["O", 0.7581, 0.2113, 0.4838], ["Al", 0.4606, 0.9034, 0.6602], ["O", 0.2732, 0.4828, 0.9555], ["O", 0.4686, 0.4584, 0.4779], ["O", 0.3441, 0.5172, 0.7407], ["O", 0.8797, 0.1144, 0.558], ["O", 0.3786, 0.0219, 0.6908], ["O", 0.1264, 0.6367, 0.9947], ["O", 0.7112, 0.4579, 0.5318], ["La", 0.9684, 0.0369, 0.9173], ["La", 0.7506, 0.1561, 0.6192], ["O", 0.8461, 0.4984, 0.8929], ["La", 0.5568, 0.1625, 0.9057], ["O", 0.3633, 0.7761, 0.6847], ["O", 0.4427, 0.514, 0.6504], ["O", 0.075, 0.6852, 0.848], ["O", 0.0931, 0.6529, 0.6524], ["Al", 0.6487, 0.8069, 0.5934], ["La", 0.8476, 0.173, 0.8205], ["O", 0.5067, 0.3983, 0.7928], ["O", 0.3858, 0.9082, 0.6089], ["O", 0.3599, 0.4708, 0.8655], ["Al", 0.4523, 0.3568, 0.6611], ["La", 0.9002, 0.3286, 0.5386], ["O", 0.9647, 0.7612, 0.9571], ["O", 0.566, 0.7718, 0.6397], ["O", 0.5552, 0.0474, 0.4726], ["La", 0.2832, 0.1003, 0.8211], ["O", 0.4672, 0.0634, 0.7814], ["La", 0.5015, 0.6358, 0.7112], ["O", 0.5707, 0.3115, 0.6274], ["Al", 0.1369, 0.3286, 0.7973], ["Al", 0.4716, 0.3749, 0.8462], ["O", 0.0754, 0.5298, 0.475], ["La", 0.9177, 0.7073, 0.6168], ["La", 0.6733, 0.791, 0.8174], ["O", 0.0605, 0.2109, 0.9606], ["O", 0.3133, 0.6879, 0.8991], ["La", 0.2958, 0.6381, 0.819], ["O", 0.39, 0.8845, 0.4515], ["O", 0.6136, 0.141, 0.9851], ["O", 0.6141, 0.1509, 0.5558], ["O", 0.2672, 0.2794, 0.768], ["O", 0.9256, 0.5921, 0.5508], ["O", 0.6804, 0.5343, 0.7395], ["O", 0.3572, 0.0941, 0.9154], ["La", 0.1408, 0.5669, 0.7185], ["O", 0.7859, 0.7138, 0.6889], ["O", 0.0981, 0.3534, 0.6918], ["La", 0.5461, 0.2554, 0.5014], ["O", 0.577, 0.0349, 0.6462], ["O", 0.7935, 0.1515, 0.6878], ["O", 0.4748, 0.3081, 0.7132], ["O", 0.7268, 0.279, 0.7592], ["O", 0.9327, 0.5293, 0.7343], ["O", 0.7041, 0.6629, 0.5787], ["La", 0.4333, 0.128, 0.6033], ["La", 0.3646, 0.892, 0.9009], ["O", 0.8864, 0.372, 0.9738], ["O", 0.8132, 0.8207, 0.8693], ["La", 0.5494, 0.4994, 0.5841], ["O", 0.1766, 0.0183, 0.7601], ["O", 0.7941, 0.7186, 0.4918], ["O", 0.9613, 0.9447, 0.4763], ["O", 0.6299, 0.6391, 0.8765], ["O", 0.4122, 0.2368, 0.8572], ["O", 0.4652, 0.3113, 0.9597], ["O", 0.0686, 0.4266, 0.9072], ["O", 0.5863, 0.8798, 0.7096], ["La", 0.0325, 0.7454, 0.5125], ["Al", 0.5849, 0.0529, 0.8183], ["O", 0.1991, 0.517, 0.579], ["La", 0.1212, 0.6253, 0.9153], ["La", 0.3445, 0.8841, 0.7498], ["La", 0.4691, 0.5506, 0.9262], ["O", 0.4133, 0.6407, 0.5575], ["O", 0.2891, 0.2753, 0.4773], ["La", 0.0538, 0.8633, 0.806], ["La", 0.2773, 0.6955, 0.6171], ["Al", 0.6617, 0.4127, 0.7757], ["O", 0.5387, 0.9601, 0.8608], ["Al", 0.2625, 0.2225, 0.5289], ["O", 0.2585, 0.8874, 0.8355], ["O", 0.1584, 0.2546, 0.8456], ["O", 0.5859, 0.3976, 0.8844]]}, "definitions": "The barrier for holes is the channel's valence edge less the insulator's, and that for electrons is the insulator's conduction edge less the channel's. By our own rule, the glass's valence edge passes over one filled level for every 20 anions, which in oxides usually puts it 0.2 to 0.7 eV under the highest, and with nitrogen can put it further. Its conduction edge passes over up to as many empty levels that are spread over fewer than ten atoms.", "run_times": ["r²SCAN and HSE06 on the channel's crystal in our DFT code (8 atoms): 40 s on 16 vCPUs (AMD EPYC).", "melt, quench and vibrations of the glass with PET-MAD, 6 runs (100 atoms): 1,392 to 1,941 s each on 4 vCPUs (AMD EPYC).", "r²SCAN relaxation of the glass in our DFT code, 6 runs (100 atoms): 110 to 1,092 s each on 16 vCPUs (AMD EPYC, Intel Xeon).", "levels of the glass in our DFT code, once with HSE06 and twice with dielectric-dependent PBE0, 6 runs (100 atoms): 223 to 820 s each on 16 vCPUs (AMD EPYC, Intel Xeon).", "melt and quench of the insulator on the channel with PET-MAD, 10 runs (219 atoms): 545 to 1,950 s each on 16 vCPUs (AMD EPYC, Intel Xeon).", "r²SCAN relaxation of the stack in our DFT code, 10 runs (219 atoms): 144 to 429 s each on 16 vCPUs (AMD EPYC, Intel Xeon)."]}